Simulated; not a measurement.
{"formula": "Ba7Sb4O", "space_group": "C2/m", "property": "band gap under pressure", "method": {"name": "r²SCAN+rVV10, from cells of slightly less and more volume with the shape and atoms relaxed, at 0 K", "program": "dft", "known_error": "In our tests of r²SCAN on nine mostly stiff crystals without moments, the gap's dE/d ln V was on average 1.0 eV from the measured one and its dE/dP 7 meV per GPa, though a soft crystal's error per GPa can be many times that."}, "notes": ["The slopes leave out spin–orbit coupling, which can change them.", "The remaining notes are on the crystal's structure and ground state.", "The gap in r²SCAN+rVV10 is typically 20 to 30% too narrow, by our tests."], "structure": {"cell": {"a": 18.026, "b": 5.741, "c": 12.32, "beta": 127.79}, "sites": [["Ba", "2a", 0, 0, 0], ["Ba", "4i", 0.1411, 0, 0.5372], ["Ba", "4i", 0.2906, 0, 0.1388], ["Ba", "4i", 0.4304, 0, 0.7596], ["Sb", "4i", 0.0808, 0, 0.7863], ["Sb", "4i", 0.2219, 0, 0.3361], ["O", "2b", 0, 0.5, 0]], "relaxed_in": "r²SCAN+rVV10", "starting_structure": "a calculated one from the Alexandria database"}, "values": {"gap_slope_with_pressure_meV_per_GPa": -51.5, "gap_slope_with_log_volume_eV": 1.27, "least_direct_gap_slope_with_log_volume_eV": 1.31, "hydrostatic_bulk_modulus_GPa": 24.6}, "ground_state": {"method": "r²SCAN+rVV10", "program": "dft", "energy_above_hull_meV_per_atom": 106, "band_gap_eV": 1.21, "band_gap_with_spin_orbit_eV": 1.17, "magnetic_order": "none"}, "notes_on_the_results": {"notes": ["With 2% less and more volume (steps of 0.02 in ln V), and the shape and atoms relaxed, the pressure changes by +0.52 and −0.47 GPa, which is a bulk modulus of 24.6 GPa. Each 1% of volume changes a by 0.43%, b by 0.19% and c by 0.56%, and the angles too.", "The r²SCAN+rVV10 gap changes by −25 meV when squeezed and by +26 meV when stretched, so dE/d ln V is 1.27 eV and dE/dP is −51.5 meV per GPa.", "The least direct gap changes by −26 meV when squeezed and by +27 meV when stretched, so its dE/d ln V is 1.31 eV and its dE/dP is −53.3 meV per GPa."]}, "run_times": {"this_property": ["r²SCAN+rVV10 relaxation in a fixed cell, 7 runs (12 atoms, 81 k-points): from 11 s (1 step) to 30 s (4 steps) on 16 vCPUs, summing to 2.6 min.", "r²SCAN+rVV10 single point with band energies, 3 runs (12 atoms, 24 k-points, bands at 53 k-points): 12 to 19 s each on 16 vCPUs, summing to 44 s.", "Together these used 53 vCPU-minutes."]}}